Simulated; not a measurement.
{"formula": "CuIn4SbS8", "space_group": "R3m", "property": "Seebeck coefficient against doping and temperature", "of": {"carriers": "holes"}, "method": {"name": "Boltzmann equation at a constant relaxation time, on HSE06's bands with spin–orbit coupling, as our own script fitted them to its levels and r²SCAN's", "program": "The DFT code and BoltzTraP2 26.3.1", "known_error": "In our tests on five undoped semimetals at 300 K, it had the wrong sign in two, and missed the measured coefficients by 8 to 79 μV/K, while it gave another, Fe₂VAl, a false gap of about 1 eV. In later tests with the DFT code on ScAs and WSi₂, whose bands overlap by over 1 eV, it had the right signs, and missed their small coefficients by up to 7 μV/K. In our tests on 16 doped crystals with gaps under 1 eV in r²SCAN, it missed 66 measured coefficients by 20 μV/K in the median, and nine in ten by under 70."}, "notes": ["BoltzTraP2 interpolated the bands from 268 k-points that symmetry leaves distinct, and misses further points near the edges by about 1 meV.", "The undoped values hang on the gap, and the coefficient above all on the assumption that electrons and holes have the same relaxation time. At 300 K they hold only for a perfect crystal, since a real one's defects can outnumber so few carriers.", "Each mass is that of one parabolic band with as many holes and the same conductivity or Seebeck coefficient. Those are of the holes alone, and count the undoped crystal's own among them.", "The values without an axis are for grains of all orientations side by side.", "While one sign of carrier conducts, the coefficient depends on how the relaxation time changes with energy, and not on its length. The second set of values has scattering in proportion to the density of states, which in doped crystals missed measurements by more, nearly always falling short, and sometimes had the wrong sign.", "The highest power factor is sought among the dopings of 10¹⁷ to 10²¹ per cm³ that give the coefficient the carriers' own sign, and leave the Fermi level within 0.5 eV of the gap.", "Doping only moves the Fermi level in the static crystal's bands, which is crude at 10²¹ per cm³. Phonon drag and polarons are left out, and whether the crystal can be so doped or so heated isn't calculated.", "The remaining notes are on the crystal's structure and ground state.", "r²SCAN puts Cu's and Ag's filled d levels too high, so such a compound's gap is typically 0.6 to 1.1 eV too narrow, and can close."], "caution": "Some of these results are doubtful; see the notes after them.", "structure": {"cell": {"a": 7.677, "c": 18.635}, "sites": [["Cu", "3a", 0, 0, 0], ["In", "3a", 0, 0, 0.2478], ["In", "9b", 0.1744, 0.8256, 0.4564], ["Sb", "3a", 0, 0, 0.6308], ["S", "3a", 0, 0, 0.3829], ["S", "3a", 0, 0, 0.8722], ["S", "9b", 0.1666, 0.8334, 0.7108], ["S", "9b", 0.1738, 0.8262, 0.201]], "relaxed_in": "r²SCAN", "starting_structure": "a calculated one from the Alexandria database"}, "values": {"net_doping_per_cm3": [1e+18, 1e+19, 1e+20, 1e+21], "seebeck_coefficient_microvolt_per_K": {"300 K": [661, 467, 268, 68], "600 K": [-112, 360, 309, 106], "900 K": [-119, -25, 294, 126]}, "seebeck_coefficient_with_scattering_by_density_of_states_microvolt_per_K": {"300 K": [308, 466, 275, 79], "600 K": [-291, -337, 228, 118], "900 K": [-193, -222, -162, 130]}, "seebeck_coefficient_by_axis_microvolt_per_K": {"a": {"300 K": [661, 467, 268, 69], "600 K": [-106, 365, 310, 107], "900 K": [-114, -18, 296, 128]}, "c": {"300 K": [660, 467, 268, 67], "600 K": [-122, 352, 308, 104], "900 K": [-126, -37, 289, 123]}}, "conductivity_over_relaxation_time_1e18_per_ohm_m_s": {"300 K": [0.027, 0.27, 2.6, 25], "600 K": [0.25, 0.3, 2.5, 23], "900 K": [1.3, 1.1, 2.4, 21]}, "conductivity_over_relaxation_time_by_axis_1e18_per_ohm_m_s": {"a": {"300 K": [0.026, 0.26, 2.6, 24], "600 K": [0.23, 0.29, 2.4, 22], "900 K": [1.2, 1.0, 2.4, 21]}, "c": {"300 K": [0.028, 0.28, 2.8, 26], "600 K": [0.27, 0.32, 2.6, 24], "900 K": [1.4, 1.2, 2.5, 22]}}, "undoped_seebeck_coefficient_microvolt_per_K": {"300 K": -350, "600 K": -174, "900 K": -126}, "undoped_seebeck_coefficient_with_scattering_by_density_of_states_microvolt_per_K": {"300 K": -548, "600 K": -271, "900 K": -189}, "undoped_seebeck_coefficient_by_axis_microvolt_per_K": {"a": {"300 K": -345, "600 K": -170, "900 K": -122}, "c": {"300 K": -360, "600 K": -181, "900 K": -133}}, "undoped_conductivity_over_relaxation_time_1e18_per_ohm_m_s": {"300 K": 0.004, "600 K": 0.29, "900 K": 1.3}, "undoped_conductivity_over_relaxation_time_by_axis_1e18_per_ohm_m_s": {"a": {"300 K": 0.0038, "600 K": 0.27, "900 K": 1.3}, "c": {"300 K": 0.0044, "600 K": 0.32, "900 K": 1.5}}, "undoped_carriers_of_each_sign_per_cm3": {"300 K": 2.3e+16, "600 K": 1.8e+18, "900 K": 8.7e+18}, "fermi_level_below_the_valence_band_top_eV": {"300 K": [-0.14, -0.08, -0.02, 0.09], "600 K": [-0.28, -0.21, -0.09, 0.08], "900 K": [-0.35, -0.31, -0.16, 0.06]}, "conductivity_mass_in_electron_masses": {"300 K": [1.1, 1.1, 1.1, 1.1], "600 K": [1.1, 1.1, 1.1, 1.2], "900 K": [1.2, 1.2, 1.2, 1.3]}, "seebeck_mass_in_electron_masses": {"300 K": [3.8, 3.8, 3.7, 2.3], "600 K": [2.7, 2.6, 2.6, 1.9], "900 K": [2.1, 2.1, 2.0, 1.6]}, "highest_power_factor_over_relaxation_time_1e10_W_per_m_K2_s": {"300 K": 23, "600 K": 34, "900 K": 39}, "doping_at_that_power_factor_per_cm3": {"300 K": 3e+20, "600 K": 4e+20, "900 K": 5e+20}, "seebeck_coefficient_at_that_power_factor_microvolt_per_K": {"300 K": 178, "600 K": 186, "900 K": 185}, "gap_of_these_bands_eV": 0.36}, "ground_state": {"method": "r²SCAN", "program": "dft", "energy_above_hull_meV_per_atom": 39, "magnetic_order": "none"}, "notes_on_the_results": {"notes": ["The bands are r²SCAN's, corrected by a fit to HSE06's own levels at 34 k-points. Near the edges the fit misses a point that is left out of it by about 4 meV, on average.", "The bands have a gap of 0.36 eV, against a gap of 0.03 eV in r²SCAN with spin–orbit coupling.", "Within 0.3 eV of their top, the valence bands have maxima at a point near k = (0.23, 0.25, 1.48) (6 valleys, in one spin–orbit branch) and at a point near k = (0.23, 0.25, 1.48) (one valley, in one spin–orbit branch). Here k is in the reciprocal axes of the conventional cell. Valleys with a barrier of under 15 meV between them count as one. Where the coupling parts the spins, a valley that is named for a point may lie beside it.", "If the real crystal has a gap, even HSE06 may leave it too narrow or closed, since the structure was relaxed without one, which can move the bonds that set it.", "The undoped crystal's own electrons and holes change the coefficient by 10 μV/K or more up to 10¹⁹ per cm³ at 600 K and up to 10²⁰ at 900 K, and the second set's often at heavier doping and lower temperature too. Those values, of which some even have their sign reversed, hang on the gap, and on giving electrons and holes the same relaxation time."]}, "run_times": {"this_property": ["r²SCAN+SOC single point with band energies, 8 runs (14 atoms, 6×6×6 k-mesh): from 31 s (bands at 19 k-points) to 97 s (bands at 57 k-points) on 16 vCPUs, summing to 8.4 min.", "Gaussian-process model of a hybrid's correction to the bands, 3 runs: 1 to 2 s each on 4 vCPUs (AMD EPYC), summing to 4 s.", "HSE06+SOC single point with band energies, 2 runs (14 atoms, 16 k-points, light settings): 4.4 min (bands at 12 k-points) and 14 min (bands at 18 k-points) on 16 vCPUs.", "BoltzTraP2, band interpolation and Boltzmann transport (14 atoms, 12 bands, 268 irreducible k-points): 7 s on 4 vCPUs (AMD EPYC).", "BoltzTraP2, band interpolation and search for valleys (14 atoms, 12 bands, 268 irreducible k-points): 5 s on 4 vCPUs (AMD EPYC).", "Together these used 7.0 vCPU-hours."]}}